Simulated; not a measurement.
{"formula": "Ag2CdSnTe2Se2", "space_group": "Fmm2", "property": "lattice thermal conductivity", "of": {"temperature_K": 600}, "method": {"name": "the phonons' Boltzmann equation with three-phonon, four-phonon and isotope scattering but none by electrons, and wave-like tunnelling between branches, on forces from r²SCAN+rVV10", "program": "The DFT code, phono3py 4.13 and FourPhonon 1.3, with our own scripts for the force constants", "known_error": "In our tests near 300 K, some in PBEsol, crystals that were too anharmonic for this method or had imaginary modes came out at 0.3 to 4 times the measured value."}, "notes": ["Te and Se are ordered here on sites with like surroundings, over which a real sample may mix them at random. The conductivity is the ordered model's. Scattering by disorder is left out, so the disordered alloy's may be several times lower, above all where it mixes unlike masses.", "The supercells' electrons are smeared by 0.2 eV, which weakens any anomaly that comes from the Fermi surface.", "Wavevectors q are in the reciprocal axes of the conventional cell.", "The values leave out spin–orbit coupling.", "The remaining notes are on the crystal's structure and ground state.", "r²SCAN+rVV10 puts Cu's and Ag's filled d levels too high, so such a compound's gap is typically 0.6 to 1.1 eV too narrow, and can close."], "caution": "Some of these results are doubtful; see the notes after them.", "structure": {"cell": {"a": 8.651, "b": 8.917, "c": 12.577}, "sites": [["Ag", "8b", 0.25, 0.25, 0], ["Cd", "4a", 0, 0, 0.227], ["Sn", "4a", 0, 0, 0.733], ["Te", "8c", 0, 0.2483, 0.8635], ["Se", "8d", 0.2396, 0, 0.6099]], "relaxed_in": "r²SCAN+rVV10", "starting_structure": "a calculated one from the Open Quantum Materials Database"}, "values": {"conductivity_W_per_m_K": null}, "ground_state": {"method": "r²SCAN+rVV10", "program": "dft", "energy_above_hull_meV_per_atom": 49, "magnetic_order": "none"}, "notes_on_the_results": {"notes": ["The conductivity isn't settled, since in displacements as large as thermal motion's at 600 K the cubic forces are 34.2% of the harmonic ones, and we trust force constants of the lattice at rest only up to 30%. The fitted force constants give no imaginary phonon.", "Its phonons' widths are on average 21.5% of their frequencies, counting none as over 100%, where we trust this perturbation theory only up to 8%. Without four-phonon scattering, whose calculated rates are unsure once they are so high, the mean width would be 10.9%. The solution itself came to 0.34 W/(m K), as a mean over directions. That and the figures below may be far off, and count as no values. In our tests, crystals that were too anharmonic mostly came out at 0.4 to 0.9 times their measured conductivities, but CuI at 4 times. The force constants were fitted to the forces in 178 randomly displaced supercells, without the long-range forces of Born charges, which need a gap.", "By direction, the solution came to 0.39 W/(m K) along a, 0.34 along b and 0.30 along c.", "In r²SCAN+rVV10 the crystal has no gap, or one of under 0.1 eV. Heat that electrons carry, which is most of a good metal's, is left out, and so is their scattering of phonons. In our test, InAs, InSb and black phosphorus, whose calculated gaps are under 0.1 eV, came within 13% of their measured conductivities. Cu, TiC and θ-TaN came within 15% of the lattice's part in published calculations that have that scattering, but W was 4 times as high. Al was about 2 to 3.5 times as high as published even without it. TiN, HfN, TaC and NbC, which were checked for their high values, were 4 to 9 times as high as published lattice parts.", "The heat capacity is 1.36 MJ/(m³ K). In displacements as large as classical thermal motion's, the cubic forces are 34% of the harmonic ones. The strongest bonds set that figure, which says little of a loosely held atom. Over all the modes, most of which carry little heat, the phonons' widths are on average 21.5% of their frequencies, and would be 10.9% without four-phonon scattering. Four-phonon collisions make 50% of the scattering of those that carry the heat.", "Half of the heat is carried by phonons below 34 cm⁻¹, and nine tenths below 85, in a spectrum that reaches 218 and whose widest gap runs from 192 to 204. Half is carried by free paths of over 1.9 nm, in modes that hold 1.9% of the heat capacity. Half is carried by phonons that are faster than 1.3 km/s, and half by those that live longer than 1.1 ps. These medians follow whichever modes still carry the heat, so more scattering can raise them.", "By frequency, in steps of 10 cm⁻¹ from zero, the shares of the heat are 18, 18, 9, 11, 8, 6, 7, 9, 6 and 4%, with 3% above 100. By branch, counted from the lowest at each wavevector, the first 6 carry 15, 22, 7, 4, 4 and 8%, and the other 18 together 40%.", "These are the 8 modes with the largest shares of the heat on this mesh of 1,260 wavevectors, each with its number of equivalent wavevectors, its frequency, speed and lifetime, and their joint share: branch 2 at q = (1/9, 0, 0), ×2, 7 cm⁻¹, 1.7 km/s, 38 ps, 2.5%; branch 2 at q = (0, 0, 1/5), ×2, 9 cm⁻¹, 1.5 km/s, 35 ps, 2.5%; branch 3 at q = (0, 0, 1/5), ×2, 17 cm⁻¹, 3.1 km/s, 7.7 ps, 2.4%; branch 1 at q = (1/9, 0, 0), ×2, 4 cm⁻¹, 1.00 km/s, 91 ps, 2.1%; branch 2 at q = (1/9, 1/7, 0), ×4, 11 cm⁻¹, 1.5 km/s, 16 ps, 1.8%; branch 1 at q = (1/9, 1/7, 1/5), ×8, 9 cm⁻¹, 1.1 km/s, 15 ps, 1.8%; branch 2 at q = (0, 1/7, 0), ×2, 8 cm⁻¹, 1.6 km/s, 20 ps, 1.6%; branch 1 at q = (0, 1/7, 1/5), ×4, 10 cm⁻¹, 1.2 km/s, 21 ps, 1.5%. The modes nearest Γ also stand for the longer waves that the mesh misses, so their shares, and those of the lowest frequencies, depend on the mesh. The four-phonon rates are sampled at random, so the lifetime and share of a mode that is scattered mostly that way can be far off.", "It would be 83% higher without four-phonon scattering, the same with one isotope of each element, and 1% lower by relaxation times, which treat every collision as resisting the flow. Tunnelling between modes gives 50% of it, or 0.17 W/(m K), which is left out of the shares of the heat above. Our own correction for the longest sound waves, which phono3py's mesh samples poorly, gives 5% of the conductivity. In grains of 100 nm, whose walls scatter every phonon, it is 0.33 W/(m K), or 97% as much. Of the heat in those grains, tunnelling aside, half is carried below 38 cm⁻¹ and nine tenths below 87, and the lowest three branches carry 40%. With the bulk crystal's tunnelling, the conductivity within such a grain is 0.37 W/(m K) along a, 0.33 along b and 0.28 along c. Tunnelling isn't calculated again for the mean values without four-phonon scattering, with one isotope of each element and in grains, but is held at 0.17 W/(m K).", "By the fitted force constants, the lowest optical mode at Γ is 20 cm⁻¹, moving the atoms mostly along a, with 29% of its kinetic energy on Ag, 27% on Cd, 19% on Se and 15% on Te; and the lowest mode of the waves that double the cell, at the zone-boundary point q = (0, 0, 1), is 13 cm⁻¹, with 67% of its kinetic energy on Ag and 23% on Te. Under 40 cm⁻¹ the fit can be off by tens of cm⁻¹, and can hide a weak instability.", "At 600 K its phonons are strongly damped. Heat then also shifts their frequencies, which is left out, and can change the value by a third or more.", "A separate calculation of its harmonic spectrum, by frozen waves, found no imaginary mode at its own wavevectors."]}, "run_times": {"this_property": ["Drawing of randomly displaced supercells: 1 s on 4 vCPUs (AMD EPYC).", "r²SCAN+rVV10 single point, 182 runs: from 17 s (24 atoms, 32 k-points) to 1.7 min (40 atoms, 60 k-points) on 16 vCPUs, summing to 1.8 h.", "phono3py and FourPhonon, phonon Boltzmann transport with three-phonon scattering and randomly sampled four-phonon processes, after a fit of force constants to given forces (8 atoms, 1,260 three-phonon q-points): 4.1 min on 16 vCPUs (Intel Xeon).", "Together these used 29 vCPU-hours."]}}